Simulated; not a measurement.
{"material": "amorphous Ta₇₆Bi₂₄ oxide", "nominal_atomic_percent": {"Bi": 7.36, "O": 69.33, "Ta": 23.31}, "how_its_cells_were_made": "The learned potential PET-MAD-S 1.6 cooled 6 melts of about 100 atoms (starting temperature 4100 to 4400 K) at 91 to 97 K/ps, with its pressure corrected to DFT's, to 45% of their starting temperature, and then to 300 K in a few ps. VASP, in r²SCAN+rVV10 without spin, then relaxed each glass's atoms and volume at 0 K. Springs kept the hot anions from pairing. So fast a quench leaves more disorder than a real glass has, and the composition may really crystallise or unmix.", "cell": "Number 4 of 6. One cell's values scatter about the glass's.", "atoms_in_the_cell": {"Bi": 7, "O": 68, "Ta": 23}, "structure": {"method": "A learned potential's quench, last relaxed in r²SCAN+rVV10 by our DFT code.", "cubic_cell_side_angstrom": 11.385, "positions_angstrom": {"Bi": [[6.72, 6.81, 1.86], [3.73, 3.37, 4.76], [11.01, 3.44, 1.1], [3.23, 3.48, 1.19], [7.63, 1.8, 4.96], [4.41, 10.3, 7.67], [0.79, 1.09, 9.91]], "O": [[2.17, 11.33, 3.79], [10.9, 5.9, 10.69], [1.85, 5.02, 0.4], [6.82, 11.26, 4.75], [11.06, 3.88, 3.55], [6.53, 6.56, 7.15], [2.4, 7.17, 6.74], [7.55, 4.13, 6.7], [8.11, 2.39, 8.57], [6.54, 2.73, 3.38], [9.09, 7.2, 2.58], [6.07, 11.1, 10.75], [0.55, 7.05, 8.27], [4.43, 6.67, 8.93], [5.45, 1.72, 8.93], [0.31, 9.62, 3.66], [4.58, 8.99, 11.09], [2.9, 4.87, 3.37], [4.44, 3.75, 7.41], [10.42, 2.68, 6.47], [6.16, 4.74, 1.16], [5.0, 10.76, 2.79], [4.55, 6.95, 2.0], [8.75, 9.59, 3.7], [3.02, 9.03, 8.75], [5.94, 2.2, 0.5], [9.93, 7.1, 6.93], [10.42, 1.51, 2.26], [3.44, 11.25, 10.02], [0.79, 10.07, 10.4], [7.72, 6.63, 5.06], [1.85, 2.4, 8.24], [9.65, 4.98, 5.26], [6.73, 7.1, 11.05], [6.09, 2.06, 6.29], [10.25, 0.28, 10.95], [3.67, 2.96, 10.37], [0.85, 5.33, 5.93], [10.74, 0.98, 8.37], [6.82, 9.05, 1.45], [8.52, 4.52, 2.52], [2.22, 5.21, 8.96], [5.08, 8.74, 6.46], [11.02, 8.24, 0.94], [11.11, 5.71, 1.95], [4.63, 6.29, 4.77], [2.0, 7.65, 10.65], [3.65, 1.19, 0.79], [2.6, 10.24, 1.2], [1.42, 2.42, 1.07], [10.09, 8.28, 9.72], [1.85, 7.23, 2.15], [8.54, 2.46, 0.63], [0.61, 9.05, 6.12], [1.77, 2.81, 5.26], [6.28, 4.63, 9.14], [2.89, 10.61, 6.29], [10.02, 4.72, 8.12], [6.42, 8.6, 9.08], [10.87, 2.95, 10.07], [6.24, 8.5, 3.95], [8.3, 6.39, 8.71], [9.9, 10.21, 1.54], [7.67, 0.25, 2.15], [2.93, 8.42, 4.27], [10.93, 7.19, 4.35], [3.67, 2.03, 3.14], [8.43, 9.82, 10.78]], "Ta": [[4.89, 1.16, 10.67], [7.07, 3.25, 1.65], [10.25, 6.49, 9.07], [3.3, 6.74, 3.27], [0.14, 3.71, 5.35], [0.33, 7.2, 6.2], [3.1, 3.61, 8.71], [9.96, 2.69, 8.4], [6.36, 3.1, 7.93], [6.9, 10.19, 3.22], [10.43, 9.6, 11.03], [8.41, 5.79, 6.65], [2.59, 7.12, 8.57], [0.92, 6.58, 0.61], [2.85, 9.55, 10.84], [6.32, 6.59, 9.19], [1.9, 9.81, 4.9], [9.24, 0.71, 1.17], [10.23, 8.81, 2.89], [5.91, 7.42, 5.48], [6.64, 9.27, 10.88], [3.42, 0.21, 2.41], [9.81, 5.61, 3.38]]}}, "density": {"method": "The volume that VASP's r²SCAN+rVV10 gave after the learned potential's quench.", "known_error": "It was 4% from the measured density (root mean square) in 45 oxide glasses and dense films.", "g_per_cm3": 7.55}, "thermal_conductivity": {"method": "Calculated by the harmonic theory of Allen and Feldman, in r²SCAN+rVV10 without spin, by our plane-wave PAW DFT code. That relaxed the cell's atoms again at its volume, to 0.003 eV/Å, and found its force constants by perturbation theory, at 500 eV and Γ. They were interpolated to 4×4×4 wavevectors, with the long-ranged forces of the Born charges. A mode's diffusivity sums its couplings to the others by the heat flux, and we gave that sum's delta function a Gaussian's standard deviation of 1 meV, which is four spacings of the lower half of the modes. The modes have Bose–Einstein statistics, and the structure is frozen at every temperature. Anharmonicity, the long free paths of sound waves, any electrons' heat and a film's interfaces are left out.", "known_error": "It usually reads low, and it failed its check on films. For about 55 bulk oxide glasses at room temperature, it gave a median 0.8 of the measured value, and 0.65 to 1.1 for eight in ten. About a quarter of those were measured as diffusivities, which we multiplied by our own heat capacities. For 19 oxide and nitride films the median was 0.8 too, but that range was 0.5 to 1.6, and it predicted the changes between one laboratory's films no better than assuming none. In–Zn and In–Ga–Zn oxides read 0.45 to 0.75, and no oxide of Hf or Zr could be checked. Other temperatures are nearly unchecked, and the cold values can be much lower still, as Si₃N₄'s was at 100 K.", "cautions": ["Some of these results are doubtful; see the notes after them."], "at_300_k_w_per_m_k": 0.606, "along_x_y_and_z_at_300_k_w_per_m_k": [0.669, 0.581, 0.568], "by_temperature_w_per_m_k": {"100 K": 0.324, "150 K": 0.433, "200 K": 0.51, "250 K": 0.565, "300 K": 0.606, "400 K": 0.658, "500 K": 0.688, "600 K": 0.707}, "notes_on_the_results": {"cautions": ["In this cell, some interpolated modes away from Γ are imaginary, and are left out."]}}, "dielectric_response": {"method": "Perturbation theory in r²SCAN+rVV10 by our DFT code, on a shifted 2×2×2 mesh, with the ions' part from the harmonic modes at Γ. One soft mode can dominate that part in a cell.", "known_error": "These weren't themselves checked against measurements. In 356 oxide cells both constants were a median 2% above those of a method in VASP, whose static constant erred by about 25% against measured oxides. That one was 1.6 to 1.8 times too high for five of nine films with much La or Zr, and only 0.4 to 0.6 of the four highest measured constants, those of Nb₂O₅, SrTa₂O₆, LaLuO₃ and a bismuth borate.", "electronic_dielectric_constant": 4.33, "static_dielectric_constant": 25.3, "mean_born_charges_e": {"Bi": 4.25, "O": -2.56, "Ta": 6.27}}, "run_times": ["r²SCAN+rVV10 relaxation, perturbation theory with a field and Allen–Feldman sums in our DFT code (98 atoms): 737 s on 16 vCPUs (AMD EPYC)."]}